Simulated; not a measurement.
{"formula": "FeGa3", "space_group": "P4_2/mnm", "property": "sound speeds, the Debye temperature, and rough estimates of the thermal conductivity", "method": {"name": "Christoffel's equation for sound, starting from the crystal as relaxed in optB88-vdW", "program": "VASP 6.6.1", "run_in": "optB88-vdW", "by_quantity": ["Debye temperature, longitudinal speed of sound, transverse speed of sound: optB88-vdW, from the elastic constants"], "in_general": "The elastic constants, from strained cells in the ground state's own method, give the speeds and the Debye temperature. Cahill's model gives the conductivity of a glass, and Slack's formula a rough one for the crystal, with no scattering calculated and the anharmonicity guessed from Poisson's ratio. In our test on 51 measured crystals, with r²SCAN's elastic constants, Slack's was typically off by a factor of 2.6, either way. The ground state's own program gives the stresses. Our own scripts fit the elastic constants to them, and apply the published formulas."}, "values": {"longitudinal_sound_speed_of_a_polycrystal_in_km/s": 5.21, "shear_sound_speed_of_a_polycrystal_in_km/s": 3.05, "Debye_mean_of_the_sound_speeds_in_km/s": 3.37, "highest_sound_speed_in_any_direction_in_km/s": 5.47, "lowest_sound_speed_in_any_direction_in_km/s": 2.55, "acoustic_impedance_of_a_polycrystal_in_MRayl": 35.5, "Debye_temperature_from_the_elastic_constants_in_K": 397, "least_lattice_thermal_conductivity_at_300_K_by_Cahill's_model_in_W/(m_K)": 0.89, "lattice_thermal_conductivity_at_300_K_by_Slack's_formula_in_W/(m_K)": 8.4}, "structure": {"cell": {"a": 6.262, "c": 6.587}, "sites": [["Fe", "4f", 0.1575, 0.1575, 0], ["Ga", "4c", 0, 0.5, 0], ["Ga", "8j", 0.345, 0.345, 0.2628]], "relaxed_in": "optB88-vdW", "starting_structure": "a measured one from the Crystallography Open Database"}, "notes_on_the_results": {"notes": ["Sound, from the elastic constants by VASP's optB88-vdW: in a polycrystal 5.21 km/s lengthwise and 3.05 in shear, from a bulk modulus of 100 GPa, a shear modulus of 63.5 GPa and a density of 6.82 g/cm³. Its acoustic impedance is 35.5 MRayl.", "The three waves' speeds in km/s are 5.13, 3.36 and 3.34 along a; 4.54, 3.34 and 3.34 along c. Over all directions they range from 2.55 to 5.47.", "Debye temperature: 397 K, from a mean speed of 3.37 km/s, which is over the single crystal's directions and weights the slowest waves most.", "Cahill's model gives 0.89 W/(m K) at 300 K for the conductivity that its lattice would have as a glass, which is roughly the least that it could have.", "Slack's formula gives 8.4 W/(m K) at 300 K, for 16 atoms in the primitive cell and a Grüneisen parameter of 1.45, which is only guessed from Poisson's ratio, 0.24. No scattering of phonons was calculated."]}, "run_times": {"this_calculation": ["The learned potential PET-OMat, finite-difference Hessian to precondition DFT's relaxation, 4 runs (16 atoms): 8 to 10 s each on 4 vCPUs (AMD EPYC), summing to 37 s.", "VASP, optB88-vdW relaxation in a fixed cell for the elastic constants, 4 runs (16 atoms, 200 k-points, 3 steps): 7.2 to 9.2 min each on 32 vCPUs, summing to 32 min.", "Together these used 17 vCPU-hours."]}}